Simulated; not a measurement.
{"formula": "Ti6C3O2", "space_group": "C2/m", "property": "Bader charges", "method": {"name": "r²SCAN, with Bader's analysis of the density", "program": "our DFT code", "known_error": "In our tests on over 100 crystals, our DFT code's and VASP's mean charges of an element differed by 0.01 e in the median, and by about 0.3 e at most, in perchlorates, where our DFT code's match a calculation with all the electrons."}, "notes": ["A Bader charge is not an oxidation state: in a salt it's usually smaller, and in an alloy it also counts how the atoms share the space.", "Our own script averages the atoms' charges, and gives any maximum of the density on a bond between two like atoms of a non-metal or metalloid to those atoms.", "Electrons between the atoms, as in an electride, count as an atom's unless the density has a maximum there."], "structure": {"cell": {"a": 5.267, "b": 9.107, "c": 5.247, "beta": 109.56}, "sites": [["Ti", "4i", 0.2456, 0, 0.7706], ["Ti", "8j", 0.2406, 0.1725, 0.238], ["C", "2a", 0, 0, 0], ["C", "4g", 0, 0.334, 0], ["O", "4h", 0, 0.1661, 0.5]], "relaxed_in": "r²SCAN", "starting_structure": "a calculated one from the Alexandria database"}, "values": {"mean_charges_e": {"Ti": 1.52, "C": -2.05, "O": -1.49}, "mean_basin_volumes_Å3": {"Ti": 9.8, "C": 12.7, "O": 10.8}}, "ground_state": {"method": "r²SCAN", "program": "our DFT code", "energy_above_hull_meV_per_atom": 0, "magnetic_order": "none"}, "run_times": {"this_property": ["Our DFT code, r²SCAN single point with Bader charges (11 atoms, 768 k-points): 11 s on 16 vCPUs (AMD EPYC)."]}}